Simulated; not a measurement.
{"formula": "BaY4S6", "space_group": "Cmcm", "property": "optical response and colour of a metal", "method": {"name": "r²SCAN", "program": "dft", "known_error": "In our tests on 21 metals, its reflectance near 633 nm missed the measured one by 4 percentage points in the median, but by 19 to 28 in copper, TiN and AuAl₂, and in an earlier test by 38 in VN."}, "notes": ["The spectrum is that of independent particles, without local fields or spin–orbit coupling. The free electrons' damping isn't calculated, but taken as 0.1 eV. The transitions between bands are smeared by 0.1 eV, and their lifetimes, which would smooth peaks and dips, are left out.", "A reflectance is a flat surface's at normal incidence, and the colour is that of its mirror reflection in daylight. They and ε are means over polarisations. The film is free-standing and has that mean ε, and the sunlight is AM1.5G. The sphere is far smaller than the wavelength, and a value for a range is a mean over photon energy. The dip is the lowest clear local minimum from 390 to 750 nm, and its place is only rough.", "The lowest plasmon is taken as the first energy at which ε₁ rises through zero with an ε₂ under 2, or under 5 if that zero is sharp. The strongest peak of energy loss can lie far higher."], "structure": {"cell": {"a": 3.987, "b": 13.022, "c": 20.404}, "sites": [["Ba", "4c", 0, 0.159, 0.25], ["Y", "8f", 0, 0.0952, 0.627], ["Y", "8f", 0, 0.3627, 0.5398], ["S", "4a", 0, 0, 0], ["S", "4c", 0, 0.8385, 0.25], ["S", "8f", 0, 0.2696, 0.0848], ["S", "8f", 0, 0.4602, 0.656]], "relaxed_in": "r²SCAN", "starting_structure": "a calculated one from the Alexandria database"}, "values": {"unscreened_plasma_energy_of_free_electrons_eV": 2.67, "least_unscreened_plasma_energy_over_polarisations_eV": 0.88, "polarisation_of_plasmon_and_onset": "along a", "lowest_plasmon_eV": 1.66, "interband_onset_eV": null, "width_of_clear_window_above_plasmon_eV": 1.24, "reflectance_percent": {"450 nm": 15, "550 nm": 11, "633 nm": 12, "650 nm": 12}, "permittivity_at_633_nm": {"ε1": 1.7, "ε2": 2.4}, "dip_in_reflectance": {"wavelength_nm": 520, "reflectance_percent": 11}, "interband_ε2": {"0.5 eV": 5.9, "0.75 eV": 3.9, "1 eV": 6.7, "1.25 eV": 4.8, "1.5 eV": 4.3, "2 eV": 2.2, "3 eV": 1.7, "5 eV": 6.3}, "colour_CIELAB": {"L*": 41, "a*": 5, "b*": -8, "C*": 10}, "sunlight_absorbed_by_an_opaque_piece_percent": 64, "daylight_through_a_10_nm_film_percent": 83, "width_of_hyperbolic_range_eV": 1.12, "absorption_of_a_small_sphere_in_water_um2_per_um3": {"400 to 700 nm": 7.1, "700 to 1350 nm": 22}, "mean_interband_ε2_from_800_to_2500_nm": 4.9}, "ground_state": {"method": "r²SCAN", "program": "dft", "energy_above_hull_meV_per_atom": 25, "magnetic_order": "none"}, "notes_on_the_results": {"notes": ["The free electrons' plasma energy is 2.67 eV (3.3 along a, 3.1 along b and 0.9 along c). The plasmon is given for light polarised along a, where the crystal conducts best. With the transitions between bands, the lowest plasmon lies at 1.66 eV, where that polarisation's ε₁ rises through zero and ε₂, with the free electrons' part, is 0.77. By axis, the lowest plasmons are: 1.66 eV along a, 1.70 eV along b and none under 8 eV (a zero at 0.24 eV is too damped) along c.", "Up to 8 eV, the mean ε₂ of the transitions between bands has a local peak of 7.3 at 1.1 eV. For light polarised along a, the ε₂ of the transitions between bands is already over 1 at 0.3 eV, the lowest energy that is looked at, so no onset is given. But it falls under 1 higher up. Counting only energies below 5 eV, it stays there longest from 1.00 eV, and that stretch ends at 2.89 eV. It stays under 1 from the plasmon up to 2.89 eV, which is a clear window of 1.24 eV.", "At 633 nm, by axis, ε is 1.8 + 0.67i along a, 1.7 + 0.85i along b and 1.7 + 5.6i along c. Depending on the polarisation, it reflects 4% along a, 4% along b and 28% along c, a contrast of 24 points.", "Between 0.5 and 5 eV, a small sphere of it in water absorbs with its most prominent peak at 1.48 eV, where its cross-section for each volume is 63 μm² per μm³ and ε is −3.3 + 1.0i for the polarisation that absorbs most. The sphere's plasmon needs ε₁ near −3.5 and a small ε₂.", "From 0.33 eV to 1.45 eV the crystal is hyperbolic: ε₁ is negative for one polarisation and positive for another, and in both larger in size than ε₂. The loss matters least at 0.72 eV, where ε is −27 + 5.3i along a, −14 + 9.7i along b and 13 + 2.5i along c. Its lower end is set by the positive ε₁, and just beyond it ε is 4.4 + 4.5i along c. Its upper end is set by the positive ε₁, and just beyond it ε is 10 + 11i along c."]}, "run_times": {"this_property": ["r²SCAN single point with independent-particle optics (22 atoms, 225 k-points, 289 bands, k·p interpolation between the k-points): 2.3 min on 16 vCPUs (AMD EPYC)."]}}